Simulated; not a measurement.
{"formula": "CaMgAg2", "space_group": "P4/mmm", "property": "optical response and colour of a metal", "method": {"name": "r²SCAN", "program": "dft", "known_error": "In our tests on 21 metals, its reflectance near 633 nm missed the measured one by 4 percentage points in the median, but by 19 to 28 in copper, TiN and AuAl₂, and in an earlier test by 38 in VN."}, "notes": ["The spectrum is that of independent particles, without local fields or spin–orbit coupling. The free electrons' damping isn't calculated, but taken as 0.1 eV. The transitions between bands are smeared by 0.1 eV, and their lifetimes, which would smooth peaks and dips, are left out.", "A reflectance is a flat surface's at normal incidence, and the colour is that of its mirror reflection in daylight. They and ε are means over polarisations. The film is free-standing and has that mean ε, and the sunlight is AM1.5G. The sphere is far smaller than the wavelength, and a value for a range is a mean over photon energy.", "r²SCAN puts the filled d bands of Ag too high, so any transitions from them begin too low, in a true metal by some tenths of an eV.", "The lowest plasmon is taken as the first energy at which ε₁ rises through zero with an ε₂ under 2, or under 5 if that zero is sharp. The strongest peak of energy loss can lie far higher. Over 8 eV ε₁ often grazes zero, so the plasmon can be many eV wide, and another zero could have counted. Its energy hasn't been tested against measurement."], "values": {"unscreened_plasma_energy_of_free_electrons_eV": 6.57, "polarisation_of_plasmon_and_onset": "none, as they are those of the mean ε", "lowest_plasmon_eV": 9.57, "interband_onset_eV": null, "reflectance_percent": {"450 nm": 77, "550 nm": 79, "633 nm": 78, "650 nm": 77}, "permittivity_at_633_nm": {"ε1": -18, "ε2": 13}, "interband_ε2": {"0.5 eV": 27, "0.75 eV": 19, "1 eV": 20, "1.25 eV": 19, "1.5 eV": 20, "2 eV": 11, "3 eV": 2.9, "5 eV": 2.7}, "plasmonic_quality_−ε1/ε2_at_633_nm": 1.4, "colour_CIELAB": {"L*": 91, "a*": -2, "b*": 1, "C*": 2}, "sunlight_absorbed_by_an_opaque_piece_percent": 21, "daylight_through_a_10_nm_film_percent": 34, "width_of_hyperbolic_range_eV": 0.0, "absorption_of_a_small_sphere_in_water_um2_per_um3": {"400 to 700 nm": 23, "700 to 1350 nm": 4.0}, "mean_interband_ε2_from_800_to_2500_nm": 20}, "structure": {"cell": {"a": 3.508, "c": 6.998}, "sites": [["Ca", "1a", 0, 0, 0], ["Mg", "1b", 0, 0, 0.5], ["Ag", "2h", 0.5, 0.5, 0.2875]], "relaxed_in": "r²SCAN", "starting_structure": "a calculated one from the Alexandria database"}, "ground_state": {"method": "r²SCAN", "program": "dft", "energy_above_hull_meV_per_atom": 32, "magnetic_order": "none"}, "notes_on_the_results": {"notes": ["With the transitions between bands, the lowest plasmon lies at 9.57 eV, where the mean ε₁ rises through zero and ε₂, with the free electrons' part, is 1.0. By axis, the lowest plasmons are: none under 8 eV across c and 4.20 eV along c.", "Up to 8 eV, the mean ε₂ of the transitions between bands has a local peak of 3.4 at 5.6 eV. It is already over 1 at 0.3 eV, the lowest energy that is looked at, so no onset is given. A clear window, in which it stays under 1 just above the plasmon, is looked for only where the plasmon lies under 5 eV.", "Between 0.5 and 5 eV, a small sphere of it in water absorbs with its most prominent peak at 3.49 eV, where its cross-section for each volume is 149 μm² per μm³ and ε is −3.4 + 1.8i. The sphere's plasmon needs ε₁ near −3.5 and a small ε₂.", "From 4.21 eV to 4.59 eV, ε₁ is negative for one polarisation and positive for another, and that is the widest of several such stretches. But to count as hyperbolic it has to be larger in size than ε₂ in both, and no such range is 0.05 eV wide. Within that stretch it comes nearest at 4.32 eV, where ε is −1.4 + 2.2i across c and 0.78 + 2.4i along c."]}, "run_times": {"this_property": ["r²SCAN single point with independent-particle optics (4 atoms, 648 k-points, 324-point k-mesh for the optics, 61 bands, k·p interpolation between the k-points): 27 s on 4 vCPUs (AMD EPYC)."]}}